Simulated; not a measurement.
{"formula": "RbGeBrF2", "space_group": "P2_1/m", "property": "effective masses", "method": {"name": "r²SCAN+rVV10 without spin–orbit coupling or phonons, as the bare bands' conductivity masses, averaged over each edge's carriers at 300 K", "program": "The DFT code and BoltzTraP2 26.3.1", "known_error": "In our tests against HSE06 with spin–orbit coupling, r²SCAN's mean masses were 8% off for the electrons of 12 semiconductors and 13% off for the holes of nine, which were mostly too light."}, "notes": ["A carrier's mass is the harmonic mean over directions.", "The distance to the next band is the least at one k-point, among the states within 0.1 eV of the edge.", "Spin–orbit coupling splits a degenerate valence top, and can make the holes' density-of-states mass lighter.", "Values are capped at 50 mₑ. A heavier mass is only rough, and the interpolation's noise can make it far too light.", "Coordinates of k are in the reciprocal axes of the conventional cell.", "The remaining notes are on the crystal's structure and ground state.", "The gap of a halide in r²SCAN+rVV10 is typically 25 to 35% too narrow, by our tests."], "values": {"electron_mass_mₑ": 1.1, "electron_masses_by_direction_mₑ": {"along a": 0.37, "along b": 5.8, "normal to the ab plane": "over 50"}, "electron_density_of_states_mass_mₑ": 3.8, "effective_density_of_conduction_states_at_300_K_per_cm3": 1.9e+20, "conduction_bottom_at": "zone-boundary point k = (0.5, 0, −0.5)", "distance_to_the_next_conduction_band_eV": 0.0, "hole_mass_mₑ": 2.0, "hole_masses_by_direction_mₑ": {"along a": 0.75, "along b": 5.7, "normal to the ab plane": 49}, "hole_density_of_states_mass_mₑ": 7.2, "effective_density_of_valence_states_at_300_K_per_cm3": 4.8e+20, "valence_top_at": "zone-boundary point k = (0.5, 0.5, 0)", "distance_to_the_next_valence_band_eV": 0.0}, "structure": {"cell": {"a": 5.848, "b": 6.306, "c": 7.277, "beta": 111.62}, "sites": [["Rb", "2e", 0.151, 0.25, 0.3391], ["Ge", "2e", 0.3498, 0.25, 0.8891], ["Br", "2e", 0.759, 0.25, 0.8282], ["F", "4f", 0.2289, 0.0425, 0.7037]], "relaxed_in": "r²SCAN+rVV10", "starting_structure": "a calculated one, made by putting other elements into a structure from the Materials Project or the Crystallography Open Database and relaxing it with the learned potential PET-OMat"}, "ground_state": {"method": "r²SCAN+rVV10", "program": "dft", "energy_above_hull_meV_per_atom": 73, "magnetic_order": "none"}, "notes_on_the_results": {"notes": ["Electrons, whose edge lies at the zone-boundary point k = (0.5, 0, −0.5): 0.37 mₑ along a, 5.82 along b and 70 normal to the ab plane, with a harmonic mean of 1.05. Their density-of-states mass, with all bands and valleys, is 3.80 mₑ. At the edge's own wavevector, the next band lies 0.25 eV higher. Among the states within 0.1 eV of the edge, that vertical distance falls to zero.", "Two bands meet at the valence top, to within 5 meV."]}, "run_times": {"this_property": ["r²SCAN+rVV10 single point with band energies, 6 runs (10 atoms, 36 k-points): from 6 s (bands at 66 k-points) to 20 s (bands at 320 k-points) on 16 vCPUs (Intel Xeon), summing to 72 s.", "r²SCAN+rVV10 single point with band energies (10 atoms, 36 k-points, bands at 1 k-point): 11 s on 4 vCPUs (Intel Xeon).", "BoltzTraP2, band interpolation and Boltzmann transport (10 atoms, 5 bands, 697 irreducible k-points): 25 s on 4 vCPUs (Intel Xeon).", "Together these used 22 vCPU-minutes."]}}